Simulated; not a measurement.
{"series": "Scattering at the faces of Ir (fcc), with about half of a further layer, on the sites nearest to one point", "what_changes": "the face", "about": "These values are gathered from the members' own records, and the series may have further members that aren't given here. A pair of members is compared in the methods that have both. The methods disagree on it if two put it in opposite orders, each by more than any stated margin, and it's otherwise too close to tell if one is within that margin. Signs are counted likewise. A percentage is null where the mean size is within the margin. Agreement between methods doesn't show that they're right.", "quantities": [{"quantity": "drift_lost", "methods_and_checks": ["Plane-wave PAW DFT in the DFT code gave the probabilities with which the face reflects each Bloch state at the Fermi level of a half-infinite crystal into each other one. Boltzmann's equation then gave what that costs a current along the face, with the crystal's own band velocities and one mean free path for all states. Nothing is fitted. Structures were relaxed in r²SCAN (with rVV10 under a sheet), in cells about 1 nm wide, but for steps and ordered layers. A learned potential first relaxed any defects and roughness, and annealed or melted any cover that was laid at random, which may have ordered. All methods share those structures. Faces and their endings were chosen by their geometry, and not by their energies. drift_lost is 0 for a face that keeps every electron's velocity along it, and 1 for a diffuse one, and it passes 1 where electrons are turned back. One minus it is the specularity that gives a thick film the same resistivity under Fuchs' boundary condition on this crystal's own Fermi surface. That isn't the one that the free-electron formula would fit, nor the share that keeps its wavevector. The added resistivity times the thickness is for one such face on a film that is much thicker than the mean free path, and doesn't depend on that path. Both are means over the current's directions in the face, unless one is named. A point defect's cross-section is the rise in drift_lost over the flat bare face's, times the area for each defect. The atoms are frozen. Left out are roughness on scales beyond the cell, any conduction by surface states or by a covering layer itself, collisions while an electron lingers at the face, and a thin film's own quantised bands. This method missed its lab check. The main method differed from 14 measured rises in resistivity of thin single-crystal films, of 6 elemental metals, by a factor of 1.8 on average (all too low), with a guessed roughness or cover and the other face diffuse. In the one magnet it was over fourfold too low. It differed from 12 measured effects of covering or roughening a face by a factor of 2.0 on average, and on differences between one metal's covers did hardly better than predicting none. Nearly all of those measurements are from one laboratory. No compound has a firm check. Earlier calculations of scattering at faces missed too. For adsorbates in eight small cells, a cutoff of 570 eV, a thicker slab and a denser self-consistent mesh each moved drift_lost by at most 1.5%, four times the summed k-points by at most 3% (but one bare face's by 7%), and a deeper and finer relaxation by at most 6%. Cells 1.5 times as wide moved it by at most 3% for four rough faces and by +13% for an oxidised one, and raised four lone adsorbates' cross-sections by 0 to 23%. A smearing of 0.2 eV can itself change a face's reflections. Quantum wave packets, in tight-binding models fitted to DFT, were run on wide unrelaxed films 4 to 10 nm thick, with a lifetime of 15 fs. Their rise over the bulk's resistivity was the following multiple of this model's for the same finite film: 1.07 to 1.4 for rough Cu(111) and Cu(100), 1.4 to 1.6 for rough Rh(111), 1.6 to 2.4 for rough Mo(100), 0.8 to 0.9 for flat Cu(111), 1.2 to 1.3 for flat Rh(111), and 1.6 to 1.9 for flat Mo(100). On flat Cu(100) they gave a rise of 2 to 4%, where this model gives under 0.5%."], "members": [{"member": "Ir(111)", "note": "It has one in each 102 Å². A whole layer of the conductor is 2.22 Å thick.", "r²SCAN": 0.825, "PBEsol": 0.819, "LAK": 0.831, "PBEsol+SOC": 0.806}, {"member": "Ir(100)", "note": "It has one in each 118 Å². A whole layer of the conductor is 1.92 Å thick.", "r²SCAN": 0.789, "PBEsol": 0.781, "LAK": 0.787, "PBEsol+SOC": 0.79}], "agreement": {"margin": 0.02, "all methods": {"on_each_member's_sign": {"agree": 2, "disagree": 0}, "on_each_pair's_order": {"agree": 0, "disagree": 0, "too_close_to_tell": 1}}, "PBEsol against r²SCAN": {"on_each_member's_sign": {"agree": 2, "disagree": 0}, "on_each_pair's_order": {"agree": 1, "disagree": 0}, "mean_difference": -0.007, "mean_absolute_difference_as_percent_of_the_mean_size": 0.9, "mean_absolute_difference_in_changes_between_members_as_percent_of_their_mean_size": 5.6}, "LAK against r²SCAN": {"on_each_member's_sign": {"agree": 2, "disagree": 0}, "on_each_pair's_order": {"agree": 1, "disagree": 0}, "mean_difference": 0.002, "mean_absolute_difference_as_percent_of_the_mean_size": 0.5, "mean_absolute_difference_in_changes_between_members_as_percent_of_their_mean_size": 22.2}, "PBEsol+SOC against r²SCAN": {"on_each_member's_sign": {"agree": 2, "disagree": 0}, "on_each_pair's_order": {"agree": 0, "disagree": 0, "too_close_to_tell": 1}, "mean_difference": -0.009, "mean_absolute_difference_as_percent_of_the_mean_size": 1.2, "mean_absolute_difference_in_changes_between_members_as_percent_of_their_mean_size": 55.6}}}, {"quantity": "one face's added resistivity times the film's thickness, in µΩ cm nm", "methods_and_checks": ["Plane-wave PAW DFT in the DFT code gave the probabilities with which the face reflects each Bloch state at the Fermi level of a half-infinite crystal into each other one. Boltzmann's equation then gave what that costs a current along the face, with the crystal's own band velocities and one mean free path for all states. Nothing is fitted. Structures were relaxed in r²SCAN (with rVV10 under a sheet), in cells about 1 nm wide, but for steps and ordered layers. A learned potential first relaxed any defects and roughness, and annealed or melted any cover that was laid at random, which may have ordered. All methods share those structures. Faces and their endings were chosen by their geometry, and not by their energies. drift_lost is 0 for a face that keeps every electron's velocity along it, and 1 for a diffuse one, and it passes 1 where electrons are turned back. One minus it is the specularity that gives a thick film the same resistivity under Fuchs' boundary condition on this crystal's own Fermi surface. That isn't the one that the free-electron formula would fit, nor the share that keeps its wavevector. The added resistivity times the thickness is for one such face on a film that is much thicker than the mean free path, and doesn't depend on that path. Both are means over the current's directions in the face, unless one is named. A point defect's cross-section is the rise in drift_lost over the flat bare face's, times the area for each defect. The atoms are frozen. Left out are roughness on scales beyond the cell, any conduction by surface states or by a covering layer itself, collisions while an electron lingers at the face, and a thin film's own quantised bands. This method missed its lab check. The main method differed from 14 measured rises in resistivity of thin single-crystal films, of 6 elemental metals, by a factor of 1.8 on average (all too low), with a guessed roughness or cover and the other face diffuse. In the one magnet it was over fourfold too low. It differed from 12 measured effects of covering or roughening a face by a factor of 2.0 on average, and on differences between one metal's covers did hardly better than predicting none. Nearly all of those measurements are from one laboratory. No compound has a firm check. Earlier calculations of scattering at faces missed too. For adsorbates in eight small cells, a cutoff of 570 eV, a thicker slab and a denser self-consistent mesh each moved drift_lost by at most 1.5%, four times the summed k-points by at most 3% (but one bare face's by 7%), and a deeper and finer relaxation by at most 6%. Cells 1.5 times as wide moved it by at most 3% for four rough faces and by +13% for an oxidised one, and raised four lone adsorbates' cross-sections by 0 to 23%. A smearing of 0.2 eV can itself change a face's reflections. Quantum wave packets, in tight-binding models fitted to DFT, were run on wide unrelaxed films 4 to 10 nm thick, with a lifetime of 15 fs. Their rise over the bulk's resistivity was the following multiple of this model's for the same finite film: 1.07 to 1.4 for rough Cu(111) and Cu(100), 1.4 to 1.6 for rough Rh(111), 1.6 to 2.4 for rough Mo(100), 0.8 to 0.9 for flat Cu(111), 1.2 to 1.3 for flat Rh(111), and 1.6 to 1.9 for flat Mo(100). On flat Cu(100) they gave a rise of 2 to 4%, where this model gives under 0.5%."], "members": [{"member": "Ir(111)", "note": "It has one in each 102 Å². A whole layer of the conductor is 2.22 Å thick.", "r²SCAN": 4.83, "PBEsol": 4.81, "LAK": 4.92, "PBEsol+SOC": 5.02}, {"member": "Ir(100)", "note": "It has one in each 118 Å². A whole layer of the conductor is 1.92 Å thick.", "r²SCAN": 5.85, "PBEsol": 5.73, "LAK": 5.91, "PBEsol+SOC": 6.07}], "agreement": {"margin": 0.3, "all methods": {"on_each_member's_sign": {"agree": 2, "disagree": 0}, "on_each_pair's_order": {"agree": 1, "disagree": 0}}, "PBEsol against r²SCAN": {"on_each_member's_sign": {"agree": 2, "disagree": 0}, "on_each_pair's_order": {"agree": 1, "disagree": 0}, "mean_difference": -0.07, "mean_absolute_difference_as_percent_of_the_mean_size": 1.3, "mean_absolute_difference_in_changes_between_members_as_percent_of_their_mean_size": 9.8}, "LAK against r²SCAN": {"on_each_member's_sign": {"agree": 2, "disagree": 0}, "on_each_pair's_order": {"agree": 1, "disagree": 0}, "mean_difference": 0.075, "mean_absolute_difference_as_percent_of_the_mean_size": 1.4, "mean_absolute_difference_in_changes_between_members_as_percent_of_their_mean_size": 2.9}, "PBEsol+SOC against r²SCAN": {"on_each_member's_sign": {"agree": 2, "disagree": 0}, "on_each_pair's_order": {"agree": 1, "disagree": 0}, "mean_difference": 0.205, "mean_absolute_difference_as_percent_of_the_mean_size": 3.8, "mean_absolute_difference_in_changes_between_members_as_percent_of_their_mean_size": 2.9}}}]}